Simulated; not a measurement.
{"formula": "Sr3Ru2O7", "space_group": "I4/mmm", "property": "plasma frequency and Fermi velocity", "method": {"name": "r²SCAN", "program": "The DFT code and BoltzTraP2 26.3.1", "known_error": "In our tests on 28 metals, its plasma frequencies missed the measured ones by 13% in the median and were mostly too high, most of all in the magnets Fe and FeSn, at 1.7 and 2.6 times the measured."}, "notes": ["BoltzTraP2 interpolated the bands from 302 irreducible k-points. The sums over the Fermi surface are at 300 K, without spin–orbit coupling. The plasma frequency is Drude's, unscreened. All electrons are taken to have one mean free path λ, which isn't calculated. Correlations that make electrons heavier are left out.", "These are the figures of the magnetic order that is given, and can change much with that order.", "The remaining notes are on the crystal's structure and ground state.", "A real form can lie above another if it is made at high pressure or temperature. DFT can also misrank two forms, as r²SCAN puts rutile above anatase, and hcp Co above bcc.", "Without a U, r²SCAN can turn an insulating oxide or halide with moments into a metal.", "r²SCAN can give a metal moments that are too large, or that the real one lacks, and can choose the wrong order."], "caution": "The crystal's structure or ground state is in some doubt; see the notes after the results.", "structure": {"cell": {"a": 3.942, "c": 20.277}, "sites": [["Sr", "2a", 0, 0, 0], ["Sr", "4e", 0, 0, 0.1837], ["Ru", "4e", 0, 0, 0.4024], ["O", "2b", 0, 0, 0.5], ["O", "4e", 0, 0, 0.3043], ["O", "8g", 0, 0.5, 0.0964]], "relaxed_in": "r²SCAN", "starting_structure": "a calculated one from the Materials Project"}, "values": {"plasma_frequency_eV": 2.82, "rms_fermi_velocity_1e5_m_per_s": 5.07, "resistivity_times_mean_free_path_1e-16_ohm_m2": 32.3, "lowest_plasma_frequency_eV": 0.25, "highest_plasma_frequency_eV": 3.46, "resistivity_times_mean_free_path_along_best_axis_1e-16_ohm_m2": 21.7, "resistivity_times_mean_free_path_along_worst_axis_1e-16_ohm_m2": null, "spin_polarisation_of_current_percent": -71}, "ground_state": {"method": "r²SCAN", "program": "dft", "energy_above_hull_meV_per_atom": 6, "magnetic_order": "ferromagnetic", "kind_of_order_is_decided_in_this_method": false}, "notes_on_the_results": {"notes": ["The plasma frequency is 3.46 eV in the ab plane and 0.25 along c, with a root mean square of 2.82.", "The resistivity times λ is 21.7 × 10⁻¹⁶ Ω m² in the ab plane and 1200 along c, with a harmonic mean of 32.3. A product of over 999 isn't given as a value, since it is only rough, and the k-mesh's noise can make it far too low.", "The mean plasma frequency is 1.07 eV for the majority spin and 2.61 eV for the minority spin, which add in squares. In these sums the two spins have 0.01 and 0.14 states per eV and atom, with root-mean-square velocities of 6.45 and 4.92 × 10⁵ m/s. With one relaxation time, the current's spin polarisation is 71%, in favour of the minority spin.", "The remaining notes are on the crystal's structure and ground state.", "The crystal lies 6 meV per atom above another structure of this formula, one from the Materials Project in space group Ccce.", "The magnetic order is undecided, since the lowest states are too close to rank with confidence.", "The ground state leaves out spin–orbit coupling, which is strong on Ru, and can change or remove the moments, and with them the order and any gap."]}, "run_times": {"this_property": ["r²SCAN single point with band energies, 5 runs (12 atoms, 784 k-points, spin-polarised): from 14 s (bands at 65 k-points) to 32 s (bands at 302 k-points) on 16 vCPUs, summing to 1.7 min.", "BoltzTraP2, band interpolation and Boltzmann transport, 3 runs (12 atoms, 11 bands): from 3 s (65 irreducible k-points) to 8 s (302 irreducible k-points) on 4 vCPUs (AMD EPYC), summing to 15 s.", "Together these used 29 vCPU-minutes."]}}